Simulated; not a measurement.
{"formula": "KBF4", "space_group": "Pnma", "property": "lattice thermal conductivity", "of": {"temperature_K": 300}, "method": {"name": "the phonons' Boltzmann equation with three-phonon, four-phonon and isotope scattering, and wave-like tunnelling between branches, on forces from r²SCAN", "program": "Our DFT code, phono3py 4.13 and FourPhonon 1.3, with our own scripts for the force constants", "known_error": "In our tests near 300 K, some in PBEsol, crystals that were too anharmonic for this method or had imaginary modes came out at 0.3 to 4 times the measured value."}, "notes": ["An element's sites are numbered in the order in which the structure lists them.", "Wavevectors q are in the reciprocal axes of the conventional cell.", "The remaining notes are on the crystal's structure and ground state.", "The gap of a halide in r²SCAN is typically 25 to 35% too narrow, by our tests."], "caution": "Some of these results are doubtful; see the notes after them.", "values": {"conductivity_W_per_m_K": null}, "structure": {"cell": {"a": 8.577, "b": 5.389, "c": 6.964}, "sites": [["K", "4c", 0.1829, 0.25, 0.1594], ["B", "4c", 0.066, 0.25, 0.6886], ["F", "4c", 0.1878, 0.25, 0.5551], ["F", "4c", 0.4217, 0.25, 0.9029], ["F", "8d", 0.0789, 0.0381, 0.806]], "relaxed_in": "r²SCAN", "starting_structure": "a measured one from the Crystallography Open Database"}, "ground_state": {"method": "r²SCAN", "program": "our DFT code", "energy_above_hull_meV_per_atom": 0, "magnetic_order": "none"}, "notes_on_the_results": {"notes": ["The conductivity isn't settled, since the calculation gives its phonons a mean width of 37.5% of their frequencies, counting none as over 100%, which is too wide for the method, whose limit is 8%. That width may be the method's error, since the crystal has stiff bonds, with phonons up to 1179 cm⁻¹, and where such bonds swing, as in a molecular ion, this method can overstate four-phonon scattering. Without four-phonon scattering, whose calculated rates are unsure once they are so high, the mean width would be 6.0%. The fitted force constants give no imaginary phonon.", "The solution itself came to 0.62 W/(m K), as a mean over directions. That and the figures below may be far off, and count as no values. In our tests, crystals that were too anharmonic mostly came out at 0.4 to 0.9 times their measured conductivities, but CuI at 4 times. The force constants were fitted to the forces in 58 randomly displaced supercells, with Born charges found by perturbation theory in our DFT code with r²SCAN.", "By direction, the solution came to 0.72 W/(m K) along a, 0.57 along b and 0.58 along c.", "The heat capacity is 2.23 MJ/(m³ K). In displacements as large as classical thermal motion's, the cubic forces are 15% of the harmonic ones. The strongest bonds set that figure, which says little of a loosely held atom. Over all the modes, most of which carry little heat, the phonons' widths are on average 37.5% of their frequencies, and would be 6.0% without four-phonon scattering. Four-phonon collisions make 67% of the scattering of those that carry the heat.", "Half of the heat is carried by phonons below 44 cm⁻¹, and nine tenths below 180, in a spectrum that reaches 1179 and whose widest gap runs from 772 to 1016. Half is carried by free paths of over 0.46 nm, in modes that hold 1.6% of the heat capacity. Half is carried by phonons that are faster than 1.7 km/s, and half by those that live longer than 0.32 ps. These medians follow whichever modes still carry the heat, so more scattering can raise them.", "By frequency, in steps of 50 cm⁻¹ from zero, the shares of the heat are 52, 15, 13, 12, 0, 0, 0 and 3%, with 5% above 400. By branch, counted from the lowest at each wavevector, the first 6 carry 13, 23, 16, 1, 1 and 1%, and the other 66 together 45%.", "These are the 8 modes with the largest shares of the heat on this mesh of 245 wavevectors, each with its number of equivalent wavevectors, its frequency, speed and lifetime, and their joint share: branch 3 at q = (1/5, 0, 0), ×2, 29 cm⁻¹, 3.6 km/s, 1.9 ps, 5.8%; branch 2 at q = (1/5, 0, 1/7), ×4, 24 cm⁻¹, 2.3 km/s, 2.1 ps, 4.2%; branch 2 at q = (1/5, 0, 0), ×2, 17 cm⁻¹, 2.2 km/s, 3.4 ps, 3.8%; branch 3 at q = (0, 0, 1/7), ×2, 29 cm⁻¹, 4.0 km/s, 0.98 ps, 3.0%; branch 3 at q = (0, 1/7, 0), ×2, 32 cm⁻¹, 3.4 km/s, 0.81 ps, 2.5%; branch 2 at q = (0, 0, 1/7), ×2, 16 cm⁻¹, 2.2 km/s, 2.7 ps, 2.5%; branch 2 at q = (1/5, 1/7, 1/7), ×8, 30 cm⁻¹, 2.4 km/s, 0.51 ps, 2.1%; branch 1 at q = (1/5, 0, 0), ×2, 16 cm⁻¹, 2.0 km/s, 2.2 ps, 2.1%. The modes nearest Γ also stand for the longer waves that the mesh misses, so their shares, and those of the lowest frequencies, depend on the mesh. The four-phonon rates are sampled at random, so the lifetime and share of a mode that is scattered mostly that way can be far off.", "It would be 52% higher without four-phonon scattering, the same with one isotope of each element, and the same by relaxation times. Tunnelling between modes gives 87% of it, or 0.54 W/(m K), which is left out of the shares of the heat above. In grains of 100 nm, whose walls scatter every phonon, it is 0.62 W/(m K), or 100% as much. That includes 0.54 W/(m K) of tunnelling, which was calculated again with the walls' scattering added to the modes' widths. Of the heat in those grains, tunnelling aside, half is carried below 46 cm⁻¹ and nine tenths below 181, and the lowest three branches carry 51%. With tunnelling, the conductivity within such a grain is 0.71 W/(m K) along a, 0.57 along b and 0.58 along c. Tunnelling isn't calculated again for the mean values without four-phonon scattering and with one isotope of each element, but is held at 0.54 W/(m K).", "By the fitted force constants, the lowest optical mode at Γ is 47 cm⁻¹, moving the atoms mostly along b, with 81% of its kinetic energy on F (49% on F2 and 22% on F3) and 14% on K; and the lowest mode of the waves that double the cell, at q = (0, 0, 1/2), is 31 cm⁻¹, moving the atoms mostly along b, with 61% of its kinetic energy on F (32% on F3 and 21% on F2) and 32% on K. Under 40 cm⁻¹ the fit can be off by tens of cm⁻¹, and can hide a weak instability. A mode can be low because its atoms are heavy, so these shares needn't show which atom is held most loosely.", "At 300 K its phonons are strongly damped. Heat then also shifts their frequencies, which is left out, and can change the value by a third or more. The widths and the four-phonon share may be too high, and the conductivity too low, since the crystal has stiff bonds, with phonons up to 1179 cm⁻¹, and where such bonds swing, as in a molecular ion, this method can overstate four-phonon scattering.", "A separate calculation of its harmonic spectrum, by frozen waves, found no imaginary mode at its own wavevectors.", "The remaining notes are on the crystal's structure and ground state.", "Only estimates put some other structures of this formula higher, so one may still be lower. They rest partly on a stored DFT result in ABINIT's r²SCAN, shifted by a fit to the scale of our DFT code's r²SCAN, and partly on a structure that a learned potential relaxed, and DFT didn't."]}, "run_times": {"this_property": ["Drawing of randomly displaced supercells: 2 s on 4 vCPUs (AMD EPYC).", "Our DFT code, r²SCAN single point, 62 runs: from 7 s (72 atoms, 4 k-points) to 22 s (120 atoms, 6 k-points) on 16 vCPUs (AMD EPYC), summing to 12 min.", "Our DFT code, r²SCAN DFPT permittivity and Born charges with their ground state (24 atoms, 36 k-points, further k-points of its own for the field's response): 15 s on 16 vCPUs (AMD EPYC).", "phono3py and FourPhonon, phonon Boltzmann transport with three-phonon scattering and randomly sampled four-phonon processes, after a fit of force constants to given forces (24 atoms, 245 three-phonon q-points): 5.8 min on 16 vCPUs (AMD EPYC).", "Together these used 4.9 vCPU-hours."]}}